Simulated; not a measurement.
{"step": "MoBr4* + SiH3* → MoBr3* + SiH3Br*", "face": "Mo₃Si(110)", "about": "Part of a network of reactions for the thermal atomic layer deposition of Mo3Si on itself. The slab was cut from the crystal at rev-vdW-DF2's lattice (a = 4.891 Å), and is 6.7 Å thick, with its lowest 44% of atoms held and Si outermost. In rev-vdW-DF2 it had the lowest surface energy of 15 endings of 5 low-index faces that aren't polar, each in its smallest cell, at chemical potentials midway between those of the film's equilibria with its two neighbouring solids. In rev-vdW-DF2's tests of this slab with Cl, CO and an adatom, a finer k-mesh than the energies' moved an energy of adsorption by up to 0.008 eV (0.5%), a wider cell (where the site was the same) by 0.005 eV (0.3%), and more held layers by 0.05 eV (3.1%), where the percentages are of those energies' mean size.", "method": "Plane-wave PAW DFT in our DFT code. rev-vdW-DF2 made the structures and vibrations, from starts that learned potentials proposed, and r²SCAN+rVV10, optB88-vdW and RPBE are single points on those structures. optB88-vdW is close kin to rev-vdW-DF2, so their agreement shows little, and RPBE has no dispersion, so it binds large fragments too weakly. A star marks what is adsorbed. Each fragment is alone in its cell on a clean face, where a film that grows is crowded and rough. Energies are electronic, with no zero-point energy unless they say so. The slab is Mo48Si24, with its lowest 32 atoms held, in a cell of 1.35 nm² by 22.5 Å, with a dipole correction. Its k-mesh is 2×2 shifted for structures and 3×3 shifted for energies, which are extrapolated from a Gaussian smearing of 0.2 eV. Each energy had a search for lower electronic states. rev-vdW-DF2's also tested for a magnet, and the other methods have spin only where it found one. Wavenumbers are with the slab held still, so by the reduced mass the stretch of a bond to one of its atoms is too low, by up to about half where that atom is much the lighter. Reactants and products are each at their lowest found, and apart, from runs that aren't among those timed here. For a metal complex that any cycle doses, a whole silane, H2, O2, O3 and N2O, that is only among the forms in which it lands from the gas. Atoms count as bonded within 1.22 times the sum of their covalent radii plus 0.1 Å, and hollows of different stacking aren't told apart.", "search": "The learned potential PET-MAD began 18 scans and 40 guesses with the bonds half made, and refined the lowest, which it also tried at 24 other places. Another learned potential climbed from 32 copies of the lowest tops. DFT tried 3 of the lowest paths, and a lower one may exist. Moves between sites and conformers are taken to be faster than the step. One calculator jumped between all these structures, which is the likely cause of any warning on its trajectory's energy.", "known_errors": ["Against 15 barriers of small molecules on Ru, Rh, Ir and NiAl, derived from measurements (three are those of functionals that match molecular beams, one of them RPBE), the mean absolute error was 0.41 eV (46% of the mean size) in rev-vdW-DF2, 0.50 (55%) in r²SCAN+rVV10, 0.35 (39%) in optB88-vdW and 0.16 (18%) in RPBE. On average rev-vdW-DF2 put the 7 from the gas 0.56 eV (77%) too low, the 5 splittings on the surface 0.29 eV (31%) too low and the 3 recombinations 0.28 eV (22%) too high. In rev-vdW-DF2, 29 differences between them of over 0.2 eV (0.87 on average) were 58% off, and 86% had the right sign. So rev-vdW-DF2 missed our pass mark (0.2 eV and 25%, with differences under 50% off and 85% right in sign). RPBE met it. Trends between faces are barely tested. No measured case had a halogen, a precursor or a large ligand, or was on Mo or a silicide.", "In all 26 whole reactions that were checked against tabulated enthalpies (of metal halides, carbonyls and RuO₄), all four methods put the way from the gaseous precursor to the film too far uphill, by a mean 1.6 to 1.9 eV a molecule (47% to 57% of the mean size). Their spread doesn't show this error, and how it's shared among the steps is unknown.", "A random 162 steps were searched again on PET-MAD alone, about three times as hard and from another seed. In rev-vdW-DF2 its top was over 0.1 eV lower (about 14% of a typical barrier) in 24, and that much higher in 11. Only 10 of the lower ones were converged saddles that lead to the products, and those were at most 0.5 eV lower.", "As a test of the program alone, VASP made r²SCAN+rVV10 single points on the same structures for 1099 steps of smaller fragments without spin. Its barriers differed from our DFT code's by a mean 0.004 eV (0.6% of their mean size), and by at most 0.03."], "outcome": "On the lowest proposed path DFT couldn't converge this step's saddle, so the barrier is only an estimate, which may be too high or too low. The top is no stationary point: DFT relaxed it with its reacting coordinates held where PET-MAD's path was highest, and with springs on any other bond within the adsorbate that was about to part. Its distances from the slab were held too, as a first relaxation slid away from that point or was otherwise unsound. ", "reaction_energy_eV": {"rev-vdW-DF2": -0.51, "r²SCAN+rVV10": -0.51, "optB88-vdW": -0.49, "RPBE": -0.58, "range": "0.09 eV, 17% of their mean size (0.02 eV without RPBE)", "signs": "agree"}, "in_rev-vdW-DF2": {"apart": {"MoBr4*": "Mo to 3 Mo and 1 Si; Br to 1 Mo (×2); Br to 1 Si (×2)", "SiH3*": "Si to 2 Mo and 2 Si; H to 1 Mo (×2)", "MoBr3*": "Mo to 4 Mo and 2 Si; Br to 1 Mo (×2); Br to 1 Mo and 1 Si", "SiH3Br*": "Si to 2 Mo and 2 Si; H to 1 Mo (×2)"}, "at_the_top": {"bonds_to_the_slab_Å": {"Mo1–Mo(s)": [2.45, 2.54], "Mo1–Si(s)": [2.62, 2.63], "Br2–Si(s)": [2.42], "Br4–Si(s)": [2.8], "Br5–Si(s)": [2.43], "Br5–Mo(s)": [2.84], "Si6–Si(s)": [2.43, 2.8], "Si6–Mo(s)": [2.5, 2.51], "H8–Mo(s)": [1.84], "H9–Mo(s)": [1.8]}, "own_bonds_Å": {"Mo1–Br3": 2.5, "Mo1–Br4": 2.56, "Mo1–Br5": 3.04, "Br2–Si6": 2.9, "Si6–H7": 1.48, "Si6–H8": 1.69, "Si6–H9": 1.73}, "bader_charge_e": -1.39, "bader_charges_e": {"Mo1": 0.71, "Br2": -0.56, "Br3": -0.47, "Br4": -0.46, "Br5": -0.51, "Si6": 1.46, "H7": -0.59, "H8": -0.5, "H9": -0.47}, "work_function_eV": {"clean": 4.7, "with_it": 5.17}, "d_band_centre_of_the_bonded_atoms_when_clean_eV": -0.28, "largest_move_of_a_slab_atom_Å": 0.17, "wavenumbers_cm-1": "30i 15 25 36 44 53 56 65 81 117 122 144 150 162 203 214 250 334 543 563 570 654 1036 1150 1512 1589 2199", "structure_Å": "Mo1 0.00 0.00 1.51; Br2 3.78 -0.36 2.50; Br3 0.06 -1.93 3.09; Br4 0.16 2.21 2.79; Br5 -3.00 -0.10 2.03; Si6 3.86 -3.07 1.47; H7 3.90 -3.48 2.89; H8 2.19 -2.86 1.32; H9 5.57 -2.79 1.34; Mo(s) -1.61 -0.13 -0.45; Mo(s) 1.38 0.13 -0.51; Si(s) -0.07 -2.16 0.00; Si(s) -0.17 2.14 0.01; Si(s) 3.83 -0.64 0.09; Si(s) -4.11 0.77 0.05; Mo(s) 2.32 -2.93 -0.51; Mo(s) 5.42 -2.68 -0.45; Si(s) 3.91 -5.00 -0.01"}}, "run_times": ["a search for a fragment's poses with the learned potential PET-MAD (77 atoms): 1,375 s on 16 vCPUs (AMD EPYC).", "a search for a step's saddles with the learned potential PET-MAD (81 atoms): 1,674 s on 16 vCPUs (AMD EPYC).", "rev-vdW-DF2 search for a saddle and its ends in our DFT code, with the learned potential PET-MAD choosing the steps, 2 runs (81 atoms): 3,718 to 3,841 s each on 16 vCPUs (AMD EPYC).", "rev-vdW-DF2 relaxation of a slab in our DFT code (72 atoms): 31 s on 16 vCPUs (AMD EPYC).", "rev-vdW-DF2 single point on a slab in our DFT code, with a search for lower electronic states, 3 runs (72 to 81 atoms): 19 to 390 s each on 16 vCPUs (AMD EPYC).", "r²SCAN+rVV10 single point on a slab in our DFT code, with a search for lower electronic states, 2 runs (72 to 81 atoms): 95 to 219 s each on 16 vCPUs (AMD EPYC).", "optB88-vdW single point on a slab in our DFT code, with a search for lower electronic states, 2 runs (72 to 81 atoms): 30 to 68 s each on 16 vCPUs (AMD EPYC).", "RPBE single point on a slab in our DFT code, with a search for lower electronic states, 2 runs (72 to 81 atoms): 39 to 42 s each on 16 vCPUs (AMD EPYC).", "searches for saddles and their ends with a learned potential, and not DFT (81 atoms): 27 s on one shared H100.", "rev-vdW-DF2 relaxation of a held top in our DFT code, with the learned potential PET-MAD choosing the steps (81 atoms): 95 s on 16 vCPUs (AMD EPYC).", "rev-vdW-DF2 force constants of an adsorbate by finite differences in our DFT code, 2 runs (81 atoms): 412 to 484 s each on 16 vCPUs (AMD EPYC)."]}